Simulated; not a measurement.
{"formula": "Ba2SiS4", "space_group": "Pnma", "property": "electric field gradients and quadrupole couplings", "method": {"name": "r²SCAN+rVV10", "program": "dft", "known_error": "In our tests on 74 crystals, 83 quadrupole couplings of various elements lay typically 10% from the measured ones, and within 25% four times in five, though small ones can be far off."}, "notes": ["The gradients are for atoms at rest. Vzz is the tensor's principal value of largest size. A coupling is the size of eQVzz/h, for the isotope's tabulated quadrupole moment Q (Stone, IAEA, INDC(NDS)-0833, 2021). A site's number counts its element's sites in the structure's order.", "The remaining notes are on the crystal's structure and ground state.", "The gap in r²SCAN+rVV10 is typically 20 to 30% too narrow, by our tests."], "values": {"sites": {"Ba1": {"Vzz_1e21_V_per_m2": -7.82, "asymmetry": 0.28, "isotope": "137Ba", "quadrupole_coupling_size_MHz": 44.6, "highest_NQR_line_MHz": 22.6}, "Ba2": {"Vzz_1e21_V_per_m2": 5.31, "asymmetry": 0.24, "isotope": "137Ba", "quadrupole_coupling_size_MHz": 30.3, "highest_NQR_line_MHz": 15.3}, "Si": {"Vzz_1e21_V_per_m2": 0.55, "asymmetry": 0.16}, "S1": {"Vzz_1e21_V_per_m2": 9.75, "asymmetry": 0.06, "Vzz_axis": "towards a neighbouring Si", "isotope": "33S", "quadrupole_coupling_size_MHz": 16.4, "highest_NQR_line_MHz": 8.19}, "S2": {"Vzz_1e21_V_per_m2": 9.25, "asymmetry": 0.09, "Vzz_axis": "towards a neighbouring Si", "isotope": "33S", "quadrupole_coupling_size_MHz": 15.5, "highest_NQR_line_MHz": 7.77}, "S3": {"Vzz_1e21_V_per_m2": 8.54, "asymmetry": 0.04, "Vzz_axis": "towards a neighbouring Si", "isotope": "33S", "quadrupole_coupling_size_MHz": 14.3, "highest_NQR_line_MHz": 7.16}}}, "structure": {"cell": {"a": 8.924, "b": 6.758, "c": 12.035}, "sites": [["Ba", "4c", 0.0204, 0.25, 0.1709], ["Ba", "4c", 0.367, 0.25, 0.911], ["Si", "4c", 0.2677, 0.25, 0.5759], ["S", "4c", 0.003, 0.25, 0.9024], ["S", "4c", 0.1911, 0.25, 0.409], ["S", "8d", 0.1747, 0.5058, 0.6475]], "relaxed_in": "r²SCAN+rVV10", "starting_structure": "a calculated one from the Materials Project"}, "ground_state": {"method": "r²SCAN+rVV10", "program": "dft", "energy_above_hull_meV_per_atom": 0, "magnetic_order": "none"}, "notes_on_the_results": {"notes": ["By Löwdin's projections, S1's p orbital along the axis of Vzz holds 1.38 electrons, and the two across it 1.69 each on average; S2's p orbital along the axis of Vzz holds 1.39 electrons, and the two across it 1.68 each on average; S3's p orbital along the axis of Vzz holds 1.38 electrons, and the two across it 1.68 each on average. These counts move charge from anions to cations, so they compare only between sites with like neighbours, and to about 0.03 electron. In our tests such counts followed large changes of a gradient, but not always those of about 10%."]}, "run_times": {"this_property": ["r²SCAN+rVV10 single point with electric field gradients (28 atoms, 48 k-points): 11 s on 16 vCPUs (AMD EPYC).", "r²SCAN+rVV10 single point (28 atoms, 48 k-points): 16 s on 16 vCPUs (AMD EPYC).", "Together these used 7.2 vCPU-minutes."]}}